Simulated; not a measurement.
{"formula": "NaCa2PuO6", "space_group": "P2_1/c", "property": "band gap", "method": {"name": "HSE06, without phonons or spin–orbit coupling", "program": "dft", "known_error": "We have no test on such magnets, and in our tests on four magnetic dioxides of actinides HSE06 missed the measured gap by 0.3 eV on average."}, "notes": ["The least direct gap is taken within one spin.", "Spin–orbit coupling, which is left out, splits a partly filled f shell, and may change this gap markedly.", "Coordinates of k are in the reciprocal axes of the conventional cell.", "The remaining notes are on the crystal's structure and ground state.", "A partly filled 5f shell has several states in r²SCAN, and a calculation can end in one that is up to 0.1 eV per atom above the lowest, with another gap and another ranking of the magnetic orders.", "r²SCAN puts the filled 5f levels of plutonium too high and the empty ones too low, so the real gap may be much wider than r²SCAN's, as it was by 1.5 to 2 eV in our tests of three dioxides.", "r²SCAN can choose the wrong magnetic order, or give one to a crystal that really has none."], "caution": "The crystal's structure or ground state is in some doubt; see the notes after the results.", "structure": {"cell": {"a": 5.631, "b": 5.89, "c": 9.781, "beta": 123.09}, "sites": [["Na", "2a", 0, 0, 0], ["Ca", "4e", 0.213, 0.059, 0.7369], ["Pu", "2d", 0.5, 0, 0.5], ["O", "4e", 0.1654, 0.1793, 0.4512], ["O", "4e", 0.2393, 0.7285, 0.4102], ["O", "4e", 0.4127, 0.0749, 0.2783]], "relaxed_in": "r²SCAN", "starting_structure": "a calculated one from the Alexandria database"}, "values": {"band_gap_eV": 3.31, "gap_type": "between opposite spins", "valence_top_at": "zone-boundary point k = (0.5, 0, 0)", "conduction_bottom_at": "Γ", "least_direct_gap_eV": 3.4, "least_direct_gap_at": "Γ", "band_gap_with_spin_orbit_eV": null}, "ground_state": {"method": "r²SCAN", "program": "dft", "energy_above_hull_meV_per_atom": 0, "band_gap_eV": 2.09, "band_gap_with_spin_orbit_eV": 1.62, "magnetic_order": "ferromagnetic", "kind_of_order_is_decided_in_this_method": false}, "notes_on_the_results": {"notes": ["The valence top is in the minority spin, and the conduction bottom in the other.", "HSE06 with spin–orbit coupling isn't set up here for magnets. The change that the coupling makes in r²SCAN would leave a gap of 2.85 eV, but what it does to this partly filled shell there needn't hold in HSE06.", "The remaining notes are on the crystal's structure and ground state.", "The ground state's moments on plutonium are the spins alone, without the orbital moments that spin–orbit coupling brings. The real moments on plutonium, and their order, may be quite different, or they may vanish.", "The magnetic order is undecided, since the lowest states are too close to rank with confidence.", "The gap depends on the order: in r²SCAN and on the same k-points, another state, with opposed spins and no net moment, has a gap that is 0.07 eV wider."]}, "run_times": {"this_property": ["HSE06 single point with band energies, 2 runs (20 atoms, 30 k-points, bands at 9 k-points, spin-polarised): 5.8 to 6.7 min each on 16 vCPUs (Intel Xeon).", "PBEsol+U single point, 2 runs (20 atoms, 12 k-points, spin-polarised): 16 to 24 s each on 4 vCPUs (Intel Xeon).", "PBEsol+U search for the lowest filling of the orbitals (20 atoms, 12 k-points, spin-polarised, light settings): 1.7 min on 4 vCPUs (Intel Xeon).", "Together these used 3.5 vCPU-hours."]}}